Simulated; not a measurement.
{"step": "CHCHCCHCHCHC* → CCHCHCHC* + C2H2*", "face": "Rh(111)", "about": "Part of a network of reactions for the thermal atomic layer deposition of Rh on itself. The slab was cut from the crystal at rev-vdW-DF2's lattice (a = 3.811 Å), and is 6.6 Å thick, with its lowest 50% of atoms held. In rev-vdW-DF2's tests of this slab with Cl, CO and an adatom, a finer k-mesh than the energies' moved an energy of adsorption by up to 0.01 eV (0.6%), a wider cell (where the site was the same) by 0.04 eV (2.1%), and more held layers by 0.06 eV (3.0%), where the percentages are of those energies' mean size. The clean slab has no moment in rev-vdW-DF2, but r²SCAN+rVV10 has a magnetic state that is 3 meV an atom lower, which isn't used.", "method": "Plane-wave PAW DFT in our DFT code. rev-vdW-DF2 made the structures and vibrations, from starts that learned potentials proposed, and r²SCAN+rVV10, optB88-vdW and RPBE are single points on those structures. optB88-vdW is close kin to rev-vdW-DF2, so their agreement shows little, and RPBE has no dispersion, so it binds large fragments too weakly. A star marks what is adsorbed. Each fragment is alone in its cell on a clean face, where a film that grows is crowded and rough. Energies are electronic, with no zero-point energy unless they say so. The slab is Rh64, with its lowest 32 atoms held, in a cell of 1.01 nm² by 25 Å, with a dipole correction. Its k-mesh is 2×2 shifted for structures and 3×3 shifted for energies, which are extrapolated from a Gaussian smearing of 0.2 eV. Each energy had a search for lower electronic states. rev-vdW-DF2's also tested for a magnet, and the other methods have spin only where it found one. Wavenumbers are with the slab held still, so by the reduced mass the stretch of a bond to one of its atoms is too low, by up to about half where that atom is much the lighter. Reactants and products are each at their lowest found, and apart, from runs that aren't among those timed here. Atoms count as bonded within 1.22 times the sum of their covalent radii plus 0.1 Å, and hollows of different stacking aren't told apart.", "search": "The learned potential PET-MAD began 18 scans and 40 guesses with the bonds half made, and refined the lowest, which it also tried at 24 other places. Another learned potential climbed from 32 copies of the lowest tops. DFT tried 3 of the lowest paths, and a lower one may exist. Moves between sites and conformers are taken to be faster than the step. One calculator jumped between all these structures, which is the likely cause of any warning on its trajectory's energy.", "known_errors": ["Against 15 barriers of small molecules on Ru, Rh, Ir and NiAl, derived from measurements (three are those of functionals that match molecular beams, one of them RPBE), the mean absolute error was 0.41 eV (46% of the mean size) in rev-vdW-DF2, 0.50 (55%) in r²SCAN+rVV10, 0.35 (39%) in optB88-vdW and 0.16 (18%) in RPBE. On average rev-vdW-DF2 put the 7 from the gas 0.56 eV (77%) too low, the 5 splittings on the surface 0.29 eV (31%) too low and the 3 recombinations 0.28 eV (22%) too high. In rev-vdW-DF2, 29 differences between them of over 0.2 eV (0.87 on average) were 58% off, and 86% had the right sign. So rev-vdW-DF2 missed our pass mark (0.2 eV and 25%, with differences under 50% off and 85% right in sign). RPBE met it. Trends between faces are barely tested. No measured case had a halogen, a precursor or a large ligand, or was on Mo or a silicide.", "A random 162 steps were searched again on PET-MAD alone, about three times as hard and from another seed. In rev-vdW-DF2 its top was over 0.1 eV lower (about 14% of a typical barrier) in 24, and that much higher in 11. Only 10 of the lower ones were converged saddles that lead to the products, and those were at most 0.5 eV lower.", "As a test of the program alone, VASP made r²SCAN+rVV10 single points on the same structures for 1099 steps of smaller fragments without spin. Its barriers differed from our DFT code's by a mean 0.004 eV (0.6% of their mean size), and by at most 0.03."], "outcome": "The top is a saddle that was converged on DFT's forces, with a negative curvature along its mode. DFT relaxations from its two sides gave the structures before and after it. Those could stop at 0.05 eV/Å, so either may be a shelf and no true minimum.", "top_above_the_reactants_eV": {"rev-vdW-DF2": 1.11, "r²SCAN+rVV10": 1.16, "optB88-vdW": 1.1, "RPBE": 1.04, "range": "0.12 eV, 11% of their mean size (0.06 eV without RPBE)"}, "reaction_energy_eV": {"rev-vdW-DF2": -0.01, "r²SCAN+rVV10": -0.06, "optB88-vdW": -0.03, "RPBE": -0.16, "range": "0.15 eV, of values near zero (0.05 eV without RPBE)", "signs": "too near zero to tell"}, "rates": {"about": "By transition-state theory, at kT/h over the highest in free energy of the top and the two sides, with no tunnelling, diffusion or count of equivalent paths. Where two fragments meet, a constant is per site, and is to be multiplied by both coverages. The adsorbate's atoms vibrate harmonically on a rigid slab, with imaginary modes and those under 50 cm⁻¹ raised to that, which understates the entropy of what is loosely bound.", "°C": [200, 300, 400], "forward": {"rev-vdW-DF2_zero_point_change_to_the_top_eV": -0.08, "rev-vdW-DF2_prefactor_over_the_top_at_300_°C_per_s": "3.2e+13", "log10_rate_constant_per_s": {"rev-vdW-DF2": [2.4, 4.4, 5.9], "r²SCAN+rVV10": [1.9, 4.0, 5.5], "optB88-vdW": [2.6, 4.6, 6.0], "RPBE": [3.1, 5.0, 6.4], "range": [1.2, 1.0, 0.9], "range_without_RPBE": [0.7, 0.6, 0.5]}}, "backward": {"rev-vdW-DF2_zero_point_change_to_the_top_eV": -0.01, "rev-vdW-DF2_prefactor_over_the_top_at_300_°C_per_s": "4.6e+12", "log10_rate_constant_per_s": {"rev-vdW-DF2": [0.9, 3.0, 4.4], "r²SCAN+rVV10": [-0.2, 2.1, 3.7], "optB88-vdW": [0.8, 2.9, 4.4], "RPBE": [-0.1, 2.2, 3.7], "range": [1.1, 0.9, 0.7], "range_without_RPBE": [1.1, 0.9, 0.7]}}}, "in_rev-vdW-DF2": {"apart": {"CHCHCCHCHCHC*": "C to 3 Rh; C to 1 Rh (×4); C to 2 Rh (×2)", "C2H2*": "C to 2 Rh (×2)", "CCHCHCHC*": "C to 3 Rh (×2); C to 1 Rh (×2)"}, "along_the_path": {"before": {"eV_against_the_top_on_the_structures_mesh": -1.08, "parting_C8–C9_Å": 1.43, "bonded": "C to 3 Rh; C to 1 Rh (×4); C to 2 Rh (×2)"}, "top": {"eV_against_the_top_on_the_structures_mesh": 0.0, "parting_C8–C9_Å": 1.94, "bonded": "C to 3 Rh (×2); C to 1 Rh (×3); C to 2 Rh"}, "after": {"eV_against_the_top_on_the_structures_mesh": -1.0, "parting_C8–C9_Å": 2.89, "bonded": "C to 3 Rh (×2); C to 2 Rh (×2)"}}, "at_the_top": {"bonds_to_the_slab_Å": {"C1–Rh(s)": [1.95, 1.97, 2.04], "C2–Rh(s)": [2.34], "C6–Rh(s)": [2.33], "C8–Rh(s)": [1.98, 2.0, 2.23], "C9–Rh(s)": [2.02], "C11–Rh(s)": [2.02, 2.19]}, "own_bonds_Å": {"C1–C2": 1.42, "C2–C4": 1.42, "C4–C6": 1.42, "C6–C8": 1.43, "C9–C11": 1.4}, "bader_charge_e": -0.76, "bader_charges_e": {"C1": -0.33, "C2": -0.04, "C4": -0.01, "C6": -0.05, "C8": -0.27, "C9": -0.14, "C11": -0.21}, "work_function_eV": {"clean": 5.43, "with_it": 4.43}, "d_band_centre_of_the_bonded_atoms_when_clean_eV": -1.77, "largest_move_of_a_slab_atom_Å": 0.16, "wavenumbers_cm-1": "534i 102 162 235 248 253 316 362 408 439 487 504 522 579 613 685 724 780 814 828 898 977 985 1108 1124 1174 1185 1218 1321 1401 1412 2988 3021 3037 3054 3078", "structure_Å": "C1 0.00 0.00 1.28; C2 -0.77 -0.62 2.30; H3 -1.52 -0.04 2.84; C4 -0.51 -1.94 2.75; H5 -1.19 -2.36 3.50; C6 0.56 -2.76 2.33; H7 0.73 -3.70 2.87; C8 1.56 -2.31 1.40; C9 3.37 -2.83 1.89; H10 3.26 -3.48 2.76; C11 4.41 -1.91 1.70; H12 5.07 -1.60 2.51; Rh(s) -1.42 -0.83 0.07; Rh(s) -0.01 1.56 0.11; Rh(s) 1.40 -0.80 0.14; Rh(s) -0.04 -3.20 0.12; Rh(s) 2.68 -3.23 0.03; Rh(s) 5.36 -3.12 0.14; Rh(s) 4.07 -0.76 0.08"}}, "run_times": ["a search for a fragment's poses with the learned potential PET-MAD (76 atoms): 575 s on 16 vCPUs (Intel Xeon).", "a search for a step's saddles with the learned potential PET-MAD (76 atoms): 644 s on 16 vCPUs (AMD EPYC).", "rev-vdW-DF2 search for a saddle and its ends in our DFT code, with the learned potential PET-MAD choosing the steps, 2 runs (76 atoms): 357 to 540 s each on 16 vCPUs (AMD EPYC).", "rev-vdW-DF2 relaxation of a slab in our DFT code (64 atoms): 27 s on 16 vCPUs (AMD EPYC).", "rev-vdW-DF2 single point on a slab in our DFT code, with a search for lower electronic states, 3 runs (64 to 76 atoms): 18 to 334 s each on 16 vCPUs (AMD EPYC).", "r²SCAN+rVV10 single point on a slab in our DFT code, with a search for lower electronic states, 2 runs (64 to 76 atoms): 101 to 181 s each on 16 vCPUs (AMD EPYC).", "optB88-vdW single point on a slab in our DFT code, with a search for lower electronic states, 2 runs (64 to 76 atoms): 40 to 186 s each on 16 vCPUs (AMD EPYC, Intel Xeon).", "RPBE single point on a slab in our DFT code, with a search for lower electronic states, 2 runs (64 to 76 atoms): 29 to 76 s each on 16 vCPUs (AMD EPYC, Intel Xeon).", "searches for saddles and their ends with a learned potential, and not DFT (76 atoms): 14 s on one shared H100.", "rev-vdW-DF2 force constants of an adsorbate by finite differences in our DFT code, 2 runs (76 atoms): 571 to 690 s each on 16 vCPUs (AMD EPYC)."]}